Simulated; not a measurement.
{"formula": "Na3PtF7", "space_group": "Cm", "property": "relaxed structure and formation energy", "method": {"name": "r²SCAN", "program": "our DFT code", "known_error": "On oxides and halides in our tests, it missed measured formation enthalpies by 0.07 eV per atom and volumes by 1% on average. Its competing phases and elements may have used any of our builds. Put on one zero, their energies agreed within 0.13 meV per atom in nine of ten, but about one magnetic run in fifty ended in another state."}, "notes": ["A learned potential took the relaxation's first steps, and DFT finished it. No distortion of lower symmetry was looked for, except any that an order of spins or orbitals brings, so the crystal may be unstable against one.", "The values with spin–orbit coupling rest on a further run, with no atom moved. All the others leave it out. In our tests on six compounds, our DFT code and VASP differed by 0.01 eV per atom on average in the coupling's effect on the formation energy.", "The hull is built from a list of measured and predicted phases of these elements, in the same method. Most of those were relaxed by a learned potential and then loosely by DFT, which in a few left the potential's cell as it was.", "In our tests the cohesive energies of 22 transition metals missed by 0.4 eV per atom on average, and a compound carries its elements' errors in proportion.", "A label such as Na1 counts that element's sites, in the structure's order.", "The formation energy is relative to bcc Na, fcc Pt and F₂ molecules.", "Our list of phases has no other structure of this formula, so none was compared.", "In our tests on compounds of Rh, Ir, Pd, Pt or Au with oxygen or a halogen, the gap in r²SCAN was typically 30 to 50% narrower than HSE06's, which may itself be too wide."], "structure": {"cell": {"a": 7.714, "b": 7.561, "c": 5.893, "beta": 119.61}, "sites": [["Na", "2a", 0, 0, 0], ["Na", "4b", 0.0058, 0.2653, 0.5451], ["Pt", "2a", 0.5019, 0, 0.0439], ["F", "2a", 0.3503, 0, 0.229], ["F", "2a", 0.6584, 0, 0.8658], ["F", "2a", 0.9984, 0, 0.6384], ["F", "4b", 0.1462, 0.3024, 0.2741], ["F", "4b", 0.3574, 0.1934, 0.8089]], "relaxed_in": "r²SCAN", "before_relaxation": {"source": "a calculated one from the Alexandria database", "space_group": "Cm", "cell": {"a": 7.903, "b": 7.684, "c": 6.023, "beta": 118.99}, "sites": [["Na", "2a", 0, 0, 0], ["Na", "4b", 0.0062, 0.2644, 0.5493], ["Pt", "2a", 0.5021, 0, 0.0491], ["F", "2a", 0.3489, 0, 0.2304], ["F", "2a", 0.6597, 0, 0.874], ["F", "2a", 0.9963, 0, 0.6405], ["F", "4b", 0.143, 0.303, 0.2778], ["F", "4b", 0.3603, 0.1923, 0.8151]]}}, "values": {"formation_energy_eV_per_atom": -2.364, "energy_above_hull_meV_per_atom": 59, "cohesive_energy_eV_per_atom": 3.73, "band_gap_eV": 2.76, "gap_is_direct": false, "least_direct_gap_eV": 2.84, "density_g_per_cm3": 4.41, "volume_Å3_per_atom": 13.58, "magnetic_order": "none", "formation_energy_with_spin_orbit_eV_per_atom": -2.377, "band_gap_with_spin_orbit_eV": 2.79, "least_direct_gap_with_spin_orbit_eV": 2.84, "dimensions_of_bonding": 3, "is_polar": true, "nearest_neighbours_Å": {"Pt–F": 1.94, "Na–F": 2.09}, "neighbours": {"Na1": "7 F at 2.12 to 2.70 Å", "Na2": "7 F (1 at 2.09 and 6 at 2.35 to 2.48 Å)", "Pt": "6 F (2 at 1.94 and 4 at 1.95 Å) [PtF₆ octahedron, angles 81 to 100°]", "F1, F2, F4 and F5": "1 Pt at 1.94 to 1.95 Å and 3 Na at 2.35 to 2.70 Å", "F3": "3 Na (2 at 2.09 and 1 at 2.12 Å)"}, "shortest_distances_of_other_pairs_Å": {"Na–Na": 3.37, "Na–Pt": 3.43}, "lowest_mixture_of_other_formulas": [{"formula": "Na2PtF6", "space_group": "P321", "share_of_atoms": 0.818, "formation_energy_eV_per_atom": -2.306, "structure_is_from": "the Materials Project"}, {"formula": "NaF", "space_group": "Fm-3m", "share_of_atoms": 0.182, "formation_energy_eV_per_atom": -2.951, "structure_is_from": "the Materials Project"}], "energy_above_that_mixture_meV_per_atom": 59}, "notes_on_the_results": {"notes": ["Through its 7 F, each Na shares edges with 6 Na and 2 Pt, and corners with 2 Na and 2 Pt. Through its 6 F, Pt shares edges with 6 Na, and corners with 6 Na.", "No moments survive from a start with parallel spins.", "The band gap is indirect, from the zone-boundary point k = (0, 0, 0.5) to the zone-boundary point k = (1, 0, −0.5). The least direct gap lies at the zone-boundary point k = (1, 0, −0.5). Here k is in the reciprocal axes of the conventional cell."]}, "run_times": {"relaxation_and_ground_state": ["The learned potential PET-MAD, first guess at the structure, which DFT may not use (11 atoms): 10 s on 4 vCPUs (AMD EPYC).", "Our DFT code, r²SCAN single point, 3 runs (11 atoms): from 9 s (36 k-points) to 23 s (240 k-points) on 4 vCPUs (Intel Xeon), summing to 51 s.", "Our DFT code, r²SCAN relaxation (11 atoms, 60 k-points, 5 steps): 16 s on 4 vCPUs (Intel Xeon).", "Our DFT code, r²SCAN single point with band energies, 2 runs (11 atoms, 60 k-points): 13 s (bands at 36 k-points) and 22 s (bands at 125 k-points) on 4 vCPUs (Intel Xeon).", "Our DFT code, r²SCAN+SOC single point with band energies (11 atoms, 36 k-points, bands at 11 k-points): 7 s on 16 vCPUs (Intel Xeon).", "Together these used 9.3 vCPU-minutes."]}}